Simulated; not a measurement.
{"formula": "K3La3TiS8", "space_group": "R-3m", "property": "refractive index and optical absorption", "method": {"name": "r²SCAN+rVV10 by independent particles, moved to HSE06's gap, without excitons, local fields, phonons or spin–orbit coupling", "program": "dft", "known_error": "In our tests on 54 crystals with direct gaps over 1.2 eV, it missed the refractive index measured below the gap by 3% on average, while Abbe numbers were about a quarter too high, and absorption near the edge was often only half the measured."}, "notes": ["r²SCAN+rVV10 misplaces the f levels of La, so the transitions from or to them are unreliable.", "The onsets share the error of HSE06's gap. In our tests on 150 semiconductors to which it gave 1 to 4 eV, HSE06 missed the measured gap by 0.3 eV on average, and was up to about 1 eV too narrow in ionic ones.", "The remaining notes are on the crystal's structure and ground state.", "The gap in r²SCAN+rVV10 is typically 20 to 30% too narrow, by our tests."], "values": {"refractive_index_at_long_wavelengths": 2.26, "electronic_permittivity": 5.12, "refractive_index_at_589_nm": 2.5, "refractive_index_at_589_nm_by_polarisation": {"across c": 2.6, "along c": 2.27}, "birefringence_at_long_wavelengths": 0.213, "birefringence_at_589_nm": 0.33, "abbe_number": null, "onset_of_direct_absorption_at_1_per_μm_eV": 2.55, "onset_above_band_gap_eV": 0.07, "onset_of_direct_absorption_at_10_per_μm_eV": 2.74, "direct_absorption_at_589_nm_per_μm": 0, "efficiency_of_an_ideal_solar_cell_0.5_μm_thick_by_direct_absorption_percent": 11.6}, "structure": {"cell": {"a": 8.22, "c": 22.055}, "sites": [["K", "9d", 0.5, 0, 0.5], ["La", "9e", 0.5, 0, 0], ["Ti", "3a", 0, 0, 0], ["S", "6c", 0, 0, 0.2614], ["S", "18h", 0.146, 0.854, 0.0636]], "relaxed_in": "r²SCAN+rVV10", "starting_structure": "a calculated one from the Alexandria database"}, "ground_state": {"method": "r²SCAN+rVV10", "program": "dft", "energy_above_hull_meV_per_atom": 73, "magnetic_order": "none"}, "notes_on_the_results": {"notes": ["Every transition is moved up by 0.68 eV, which makes the least direct gap 2.48 eV, as in HSE06. That is also its band gap.", "The transition across r²SCAN+rVV10's least direct gap, at Γ, is weak: its Kane energy 2|p|²/m is 0.24 eV, as a mean over polarisations (0.36 across c and 0.00 along c). That is summed over the 2 transitions within about 0.03 eV of the lowest. The first transition at that point whose mean Kane energy is 1 eV or more lies 0.16 eV higher.", "Some polarisation reaches 1 per μm at 2.52 eV, and at 2.65 eV all of them do, a spread of 0.13 eV. By axis, it is first reached at 2.52 eV across c and 2.65 eV along c.", "Up to 9 eV, the mean ε₂, smoothed by 0.1 eV, has peaks of 5.7 at 3.0 eV, 4.5 at 4.7 eV, 5.4 at 5.9 eV and 6.0 at 7.6 eV.", "The mean index rises by 0.4040 from 656 to 486 nm, for an Abbe number of 3.7, which doesn't count, since the crystal absorbs at or near those wavelengths.", "Sunlight (AM1.5G) offers 6.5 mA/cm² above the band gap of 2.48 eV, of which a film 500 nm thick on a mirror, with no reflection at its front, absorbs 5.8. With only the radiative loss of a perfect absorber with that gap, a film's efficiency would be 11.6%."]}, "run_times": {"this_property": ["HSE06 single point with band energies (15 atoms, 25 k-points, bands at 4 k-points): 42 s on 16 vCPUs (Intel Xeon).", "r²SCAN+rVV10 single point with independent-particle optics (15 atoms, 50 k-points, 178 bands, k·p interpolation between the k-points): 99 s on 4 vCPUs (Intel Xeon).", "r²SCAN+rVV10 single point with independent-particle optics (15 atoms, 50 k-points, 1 k-point for the optics, 69 empty bands): 53 s on 4 vCPUs (Intel Xeon).", "Together these used 21 vCPU-minutes."]}}